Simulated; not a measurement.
{"material": "amorphous Si₅₃Ge₃₂Ca₁₅ oxide", "family": "silicate glasses and oxynitrides", "design": {"base": "Si", "second": "Ge", "second_percent": 32, "third": "Ca", "third_percent": 15, "fourth": null, "fourth_percent": 0, "nitrogen": 0}, "nominal_atomic_percent": {"Ca": 5.26, "Ge": 11.23, "O": 64.91, "Si": 18.6}, "method": "The learned potential PET-MAD-S 1.6 cooled 6 melts of about 99 atoms (starting temperature 3700 to 4400 K) at 81 to 96 K/ps, with its pressure corrected to DFT's, to 45% of their starting temperature, and then to 300 K in a few ps. r²SCAN+rVV10 then relaxed each glass's atoms and volume at 0 K. Springs kept the hot anions from pairing. So fast a quench leaves more disorder than a real glass has, and the composition may really crystallise or unmix. VASP then calculated the cells in r²SCAN+rVV10 at one k-point, without spin. A cell counts as relaxed if no force is over 0.15 eV/Å. A learned potential proposes how the ions follow a strain or a field, and directions in which it slides are pinned. That can leave one cell's modulus a fifth too high. The moduli are Voigt's averages, an upper bound. Neighbours are counted within 1.32 times the cation's usual distance to its three nearest anions, and their means are over the cations. The mean bond length averages each kind of bond's median. The formation energy is from the elements' crystals and molecules, whose runs had their own cutoff and k-meshes, with no correction. The electrons' responses are plain r²SCAN's. The spectrum is of independent electrons on a finer mesh, with the empty bands raised by HSE06's shift. Tauc's line is fitted where α is 30,000 to 200,000 per cm, and no gap is given where it ends well below the cells' lowest transitions. The index is at 633 nm, from ε∞ in a finite field, with that spectrum's dispersion.", "check_against_measurements": {"summary": "Against measurements on dense films and bulk glasses of oxides and oxynitrides, this method's mean error, and its root-mean-square error in a change, were: density 1% low and 5% (45 cases); Young's modulus 18% low and 21% (29 cases); index 1% high and 3% (34 cases); dielectric constant κ 3% low and 37% (76 cases); Tauc gap 13% low and 23% (31 cases, and 1 with no value). Over amorphous materials of all sorts, they were 1% high and 2% for 50 bond lengths, and 1% high and 13% for 53 coordination numbers. No formation energy or thermal conductivity was compared.", "properties": {"density": {"bar": "met", "least_change_taken_as_resolved": "12%"}, "Young's modulus": {"bar": "missed, with an error in a change of 21% (23% among films), against a bar of 11% and 64% for predicting no change", "least_change_taken_as_resolved": "26%"}, "refractive index": {"bar": "missed, with an error in a change of 4.1% among films, against a bar of 3.5% and 19% for predicting no change", "least_change_taken_as_resolved": "7%"}, "dielectric constant κ": {"bar": "missed, with an error in a change of 37% (45% among films), against a bar of 15% and 90% for predicting no change", "least_change_taken_as_resolved": "57%"}, "Tauc gap": {"bar": "missed, with an error in a change of 23%, against a bar of 9% and 39% for predicting no change", "least_change_taken_as_resolved": "26%"}, "mean bond length": {"bar": "missed, with an error in a change of 2.7% among films, against a bar of 2% and 22% for predicting no change", "least_change_taken_as_resolved": "4%"}, "mean coordination number": {"bar": "missed, with an error in a change of 13% (15% among films), against a bar of 10% and 69% for predicting no change", "least_change_taken_as_resolved": "17%"}}}, "density_g_per_cm3": {"mean": 2.957, "standard_error": 0.039, "cells": 6}, "youngs_modulus_gpa": {"mean": 60.976, "standard_error": 1.894, "cells": 6}, "refractive_index": {"mean": 1.57, "standard_error": 0.006, "cells": 4}, "static_dielectric_constant": {"mean": 5.727, "standard_error": 0.207, "cells": 4}, "tauc_gap_ev": {"mean": 5.547, "standard_error": 0.129, "cells": 4}, "mean_coordination": {"mean": 4.368, "standard_error": 0.026, "cells": 6}, "mean_bond_length_angstrom": {"mean": 1.83, "standard_error": 0.007, "cells": 6}, "formation_energy_ev_per_atom": {"mean": -2.604, "standard_error": 0.01, "cells": 6}, "reuss_lower_bound_on_youngs_modulus_gpa": 53.659, "neighbours": {"Ca": {"O": {"number": 6.0, "median_distance_angstrom": 2.434}}, "Ge": {"O": {"number": 4.194, "median_distance_angstrom": 1.756}}, "O": {"Ca": {"number": 0.481, "median_distance_angstrom": 2.434}, "Ge": {"number": 0.726, "median_distance_angstrom": 1.756}, "Si": {"number": 1.152, "median_distance_angstrom": 1.625}}, "Si": {"O": {"number": 4.018, "median_distance_angstrom": 1.625}}}, "spectrum": {"note": "Near and below the gap it includes the defect states that so fast a quench leaves.", "photon_energy_ev": [4.5, 5.0, 5.5, 6.0, 6.5, 7.0, 7.5, 8.0, 8.5], "epsilon_2": [0.0, 0.011, 0.036, 0.065, 0.201, 0.38, 0.563, 0.835, 1.035]}, "notes_on_the_results": {"remarks": ["HSE06's highest filled and lowest empty levels at Γ, which may be a defect's, lie 4.72, 4.58, 4.64, 4.69 eV apart in the cells. It puts the six levels on each side of the gap 1.29 eV further apart, on average, than r²SCAN does.", "Tauc's line is fitted to the cells' mean r²SCAN spectrum of independent electrons, raised by that much, where α is 30,000 to 200,000 cm⁻¹. α first reaches 10,000 cm⁻¹ at 5.65 eV and 100,000 cm⁻¹ at 7.25 eV.", "The cells' own indices are 1.554, 1.571, 1.577, 1.580, and those cells' mean density is 2.906 g/cm³."]}, "run_times": ["melt and quench on the learned potential PET-MAD-S 1.6 (with VASP's single points, to correct its pressure), 6 runs (97 to 100 atoms): 8,166 to 10,441 s each on 4 vCPUs (AMD EPYC).", "r²SCAN+rVV10 relaxation in VASP, 6 runs (97 to 100 atoms): 535 to 1,759 s each on 16 vCPUs (AMD EPYC, Intel Xeon).", "r²SCAN response to a field in VASP, 4 runs (97 to 100 atoms): 1,802 to 2,793 s each on 16 vCPUs (AMD EPYC).", "r²SCAN response to a field in VASP (again, by damped steps, as the Born charges had missed their sum rule), 2 runs (99 to 100 atoms): 3,306 to 3,796 s each on 16 vCPUs (AMD EPYC).", "r²SCAN+rVV10 force constants in VASP, 4 runs (97 to 100 atoms): 940 to 1,570 s each on 16 vCPUs (AMD EPYC).", "r²SCAN+rVV10 elastic constants in VASP, 6 runs (97 to 100 atoms): 1,872 to 2,689 s each on 16 vCPUs (AMD EPYC, Intel Xeon).", "HSE06 levels in VASP, 4 runs (97 to 100 atoms): 235 to 326 s each on 16 vCPUs (AMD EPYC, Intel Xeon).", "r²SCAN optical spectrum in VASP, 4 runs (97 to 100 atoms): 864 to 1,017 s each on 16 vCPUs (AMD EPYC)."]}